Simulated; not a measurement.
{"formula": "TiP2S6", "space_group": "Fdd2", "property": "surface energy and band edges", "of": {"face": "(1 1 1)", "terminations": ["half a plane of S, with P at 0.09 Å beneath it as cut", "half a plane of S, with S at 0.64 Å, S at 1.16 Å, S at 1.83 Å and TiP at 2.02 Å beneath it as cut"]}, "method": {"name": "r²SCAN on a slab, with HSE06 for the band edges that are marked so", "program": "dft", "known_error": "We haven't tested such a face's values against measurement."}, "notes": ["The cut leaves half of one plane on each side, and a face that ends in a whole plane can have very different values.", "The cut breaks 1.3 P–P (2.23 Å), 0.7 P–S (2.04 Å) and 0.7 Ti–S (2.43 Å) bonds per nm², for the two new faces together.", "The slab's two sides differ, so its energy and stress are their means, and any pair of numbers is in the order of the terminations.", "The slab is bare and stoichiometric. A learned potential (PET-OMat) chose its cut and starting positions, from which r²SCAN relaxed it, with its middle held. A reconstruction may have been missed.", "The remaining notes are on the crystal's structure and ground state.", "The gap in r²SCAN is typically 20 to 30% too narrow, by our tests."], "caution": "Some of these results are doubtful; see the notes after them.", "structure": {"cell": {"a": 7.944, "b": 11.28, "c": 21.172}, "sites": [["Ti", "8a", 0, 0, 0], ["P", "16b", 0.1086, 0.0626, 0.1634], ["S", "16b", 0.0188, 0.2292, 0.1738], ["S", "16b", 0.0308, 0.2723, 0.3293], ["S", "16b", 0.016, 0.2157, 0.9864]], "relaxed_in": "r²SCAN", "starting_structure": "a measured one from the Crystallography Open Database", "slab": {"atoms": 108, "thickness_A": 18.6, "surface_cell": {"a": 11.31, "b": 13.8, "gamma": 78.3}}}, "values": {"mean_surface_energy_J_per_m2": 0.2, "ionisation_energy_eV": null, "electron_affinity_eV": null, "mean_tensile_surface_stress_averaged_over_directions_N_per_m": 0.1, "outer_atoms_move_out_from_slab_middle_A": [{"S": 1.84}, {"S": -0.64}]}, "ground_state": {"method": "r²SCAN", "program": "dft", "energy_above_hull_meV_per_atom": 0, "magnetic_order": "none"}, "notes_on_the_results": {"notes": ["Once relaxed, the slab seems to have an electric field inside, which tilts its levels from one face to the other. So its levels are unreliable, and aren't given as values.", "Relaxing forms new P–S bonds of 2.04 Å in place of severed ones.", "It moves S atoms by up to 2.6 Å, so the values are of a face that has rearranged, and may no longer end as it was cut.", "The slab has a gap of at most 0.3 eV, because its faces have states of their own or charge passes between them. Moments or a larger reconstruction could widen the gap and lower the energy.", "Another cut of this face, which the learned potential puts about as low or lower, wasn't calculated to the end or failed a check.", "The remaining notes are on the crystal's structure and ground state.", "Its volume ends 9% larger and its cell's a ends 7% longer than in the measured structure from which it began, which is beyond the usual error."]}, "run_times": {"this_property": ["The learned potential PET-OMat, first guess at the structure, which DFT may not use (18 atoms): 9 s on 4 vCPUs (AMD EPYC).", "The learned potential PET-OMat, screening and relaxations of candidate slabs, 3 runs (at most 128 atoms): from 2.2 min (1 face) to 9.0 min (14 faces) on 16 vCPUs (AMD EPYC), summing to 13 min.", "r²SCAN single point, 20 runs: from 10 s (36 atoms, 16 k-points) to 4.9 min (108 atoms, 20 k-points, cell with vacuum) on 16 vCPUs, summing to 28 min.", "r²SCAN single point, 3 runs (18 atoms): from 20 s to 29 s (both of those: 24 k-points) on 4 vCPUs (Intel Xeon), summing to 75 s.", "r²SCAN relaxation in a fixed cell, 9 runs (cell with vacuum): from 63 s (54 atoms, 4 k-points, 7 steps) to 8.3 min (108 atoms, 12 k-points, 5 steps) on 16 vCPUs (Intel Xeon), summing to 27 min.", "r²SCAN single point with band energies, 4 runs (cell with vacuum): from 2.4 min (90 atoms, 4 k-points, bands at 14 k-points) to 11 min (108 atoms, 20 k-points, bands at 14 k-points) on 16 vCPUs (Intel Xeon), summing to 19 min.", "r²SCAN single point with band energies, 2 runs (18 atoms, bands at 1 k-point): 15 s (24 k-points) and 15 s (3×3×3 k-mesh) on 4 vCPUs (Intel Xeon).", "HSE06 single point with band energies (18 atoms, 24 k-points, bands at 3 k-points): 56 s on 16 vCPUs (Intel Xeon).", "HSE06 single point, 4 runs (cell with vacuum): from 2.4 min (72 atoms, 2 k-points) to 6.0 min (72 atoms, 4 k-points) on 16 vCPUs (Intel Xeon), summing to 17 min.", "Together these used 28 vCPU-hours.", "These runs were for 5 cuts of its faces together."]}}